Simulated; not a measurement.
{"formula": "Gd3(SeO3)4F", "space_group": "P6_3mc", "property": "lattice thermal conductivity", "of": {"temperature_K": 300}, "method": {"name": "harmonic phonons by finite displacements in r²SCAN", "program": "Our DFT code for the forces and phonopy 4.13 for the interpolation, with our own scripts for the force constants and sums", "known_error": "In our tests of r²SCAN, 11 of 136 crystals with a measured structure had an imaginary mode, and in 7 crystals whose lowest mode was at 20i to 73i cm⁻¹, VASP's lay within 9 cm⁻¹ of it."}, "notes": ["The remaining notes are on the crystal's structure and ground state.", "The gap in r²SCAN is typically 20 to 30% too narrow, by our tests.", "r²SCAN can choose the wrong magnetic order, or give one to a crystal that really has none."], "caution": "The crystal's structure or ground state is in some doubt; see the notes after the results.", "values": {"conductivity_W_per_m_K": null}, "structure": {"cell": {"a": 10.463, "c": 6.916}, "sites": [["Gd", "6c", 0.4624, 0.5376, 0], ["Se", "2b", "1/3", "2/3", 0.4334], ["Se", "6c", 0.1556, 0.8444, 0.769], ["O", "6c", 0.1831, 0.8169, 0.004], ["O", "6c", 0.4177, 0.5823, 0.3224], ["O", "12d", 0.0821, 0.4156, 0.697], ["F", "2b", "1/3", "2/3", 0.9517]], "relaxed_in": "r²SCAN", "starting_structure": "a calculated one from the Materials Project"}, "ground_state": {"method": "r²SCAN", "program": "our DFT code", "energy_above_hull_meV_per_atom": 0, "magnetic_order": "ferromagnetic", "kind_of_order_is_decided_in_this_method": false}, "notes_on_the_results": {"notes": ["No conductivity was calculated, since the Boltzmann equation needs every phonon to be real.", "There are imaginary modes at 1 of the 4 wavevectors that were calculated. The lowest calculated mode is 12i cm⁻¹ at Γ. It has 39% of its kinetic energy on Gd, 36% on Se and 24% on O, and moves the atoms mostly perpendicular to c. So the crystal would probably distort at 0 K, unless zero-point motion prevents it. Heat can make such a structure stable, which harmonic phonons can't show.", "The remaining notes are on the crystal's structure and ground state.", "The magnetic order is undecided, since the lowest states are too close to rank with confidence."]}, "run_times": {"this_property": ["Our DFT code, r²SCAN single point, 106 runs (spin-polarised): from 45 s (40 atoms, 48 k-points) to 5.5 min (80 atoms, 24 k-points) on 16 vCPUs (AMD EPYC), summing to 5.0 h.", "Our DFT code, PBEsol single point (40 atoms, 36 k-points, spin-polarised): 66 s on 4 vCPUs (AMD EPYC).", "Our DFT code, PBEsol single point (40 atoms, 96 k-points, spin-polarised): 39 s on 16 vCPUs (AMD EPYC).", "Our DFT code, PBEsol relaxation (40 atoms, 36 k-points, spin-polarised, 6 steps): 45 s on 16 vCPUs (AMD EPYC).", "Our DFT code, PBEsol single point with band energies, 2 runs (40 atoms, 96 k-points, spin-polarised): 37 s (bands at 3 k-points) and 68 s (bands at 25 k-points) on 16 vCPUs (AMD EPYC).", "Our DFT code, PBEsol DFPT permittivity and Born charges with their ground state (40 atoms, 36 k-points, further k-points of its own for the field's response, spin-polarised): 1.9 min on 16 vCPUs (AMD EPYC).", "phonopy, phonon spectrum and thermal properties from given force constants (40 atoms): 6 s on 4 vCPUs (AMD EPYC).", "phonopy, phonon density of states from given force constants (40 atoms): 3 s on 4 vCPUs (AMD EPYC).", "Together these used 82 vCPU-hours."]}}